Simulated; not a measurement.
{"formula": "La10Sn3Te3", "space_group": "P-62m", "property": "magnetic moments under pressure", "method": {"name": "r²SCAN, from cells of slightly less and more volume with the shape and atoms relaxed, at 0 K", "program": "dft", "known_error": "In our tests of r²SCAN on three strongly magnetic metals, the net moment's fall with pressure was within 12% of the measured one in two of them, but three times too small in YFe₂, and in 29 crystals whose d ln m/d ln V was 1 or more, another meta-GGA found no magnetic order in half, and typically differed by a factor of two in the rest."}, "notes": ["The values leave out spin–orbit coupling."], "caution": "The crystal's structure or ground state is in some doubt; see the notes after the results.", "values": {"log_moment_slope_with_log_volume": 1.13, "hydrostatic_bulk_modulus_GPa": 52.9}, "structure": {"cell": {"a": 9.608, "c": 6.684}, "sites": [["La", "3f", 0.2539, 0, 0], ["La", "3g", 0.7466, 0, 0.5], ["La", "4h", "1/3", "2/3", 0.2502], ["Sn", "3f", 0.6159, 0, 0], ["Te", "3g", 0.3827, 0, 0.5]], "relaxed_in": "r²SCAN", "starting_structure": "a calculated one from the Alexandria database"}, "ground_state": {"method": "r²SCAN", "program": "dft", "energy_above_hull_meV_per_atom": 23, "magnetic_order": "ferromagnetic"}, "notes_on_the_results": {"notes": ["With 2% less and more volume (steps of 0.02 in ln V), and the shape and atoms relaxed, in the same magnetic order, the pressure changes by +1.10 and −1.01 GPa, which is a bulk modulus of 52.9 GPa. Each 1% of volume changes a by 0.28% and c by 0.44%.", "The integral of the spin density's size, which is 0.26 μB per atom, changes by −2.25% when squeezed and by +2.27% when stretched, so d ln m/d ln V is 1.13. The net moment changes by −0.051 and +0.053 μB per formula unit.", "The remaining notes are on the crystal's structure and ground state.", "DFT often gives a metal weak moments that the real one lacks, so this one's may not be real."]}, "run_times": {"this_property": ["r²SCAN relaxation in a fixed cell, 5 runs (16 atoms, 200 k-points, spin-polarised): from 71 s (1 step) to 3.8 min (5 steps) on 16 vCPUs (AMD EPYC), summing to 12 min."]}}